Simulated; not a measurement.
{"formula": "Zr2SeS3", "space_group": "C2/m", "property": "point defect", "of": {"defect": "F on S's site", "site": ["S", "4i", 0.3677, 0, 0.0549]}, "method": {"name": "r²SCAN+rVV10 supercell at one k-point, searched from several starting structures in PBEsol, corrected for its size, and set against HSE06's band edges", "program": "VASP 6.6.1, with our DFT code for the band edges and the permittivity, and pydefect 0.10.1 for the correction"}, "notes": ["Only the nearest neighbours are listed, so longer bonds may be left out."], "caution": "Some of these results are doubtful; see the notes after them.", "structure": {"cell": {"a": 16.075, "b": 3.707, "c": 12.832, "beta": 130.54}, "sites": [["Zr", "4i", 0.2457, 0, 0.1206], ["Zr", "4i", 0.2528, 0, 0.626], ["Se", "4i", 0.1209, 0, 0.6865], ["S", "4i", 0.1314, 0, 0.1949], ["S", "4i", 0.3677, 0, 0.0549], ["S", "4i", 0.3662, 0, 0.5518]], "relaxed_in": "r²SCAN+rVV10", "starting_structure": "a calculated one from the Alexandria database"}, "values": {"host_band_gap_eV": 1.34, "stable_charges": [1, 0], "transition_levels": [{"charges": "+1/0", "above_valence_band_eV": 1.33, "below_conduction_band_eV": 0.01, "kind": "shallow donor"}], "formation_energy_with_fermi_level_at_valence_band_top_eV": {"+1": -0.44, "0": 0.89}, "formation_energy_with_fermi_level_in_mid_gap_eV": 0.23, "growth_for_these_energies": {"favours_the_defect": "most", "chemical_potentials_from_elements_at_0_K_eV": {"F": -4.41, "S": -1.3}, "in_equilibrium_with": ["the phases into which the crystal would decompose, in its place", "solid ZrS₂ from the Materials Project", "solid ZrF₄ from the Materials Project", "solid Zr₅S₈ (structure by analogy)"]}}, "ground_state": {"method": "r²SCAN+rVV10", "program": "our DFT code", "energy_above_hull_meV_per_atom": 10, "magnetic_order": "none"}, "notes_on_the_results": {"notes": ["Charges from +1 to −1 were calculated, in a supercell of 48 atoms whose images lie 9.8 Å apart. There, at one mean-value k-point, away from Γ, VASP relaxed twelve defect structures with PBEsol, and then, with r²SCAN+rVV10, the best at each charge that the defect held. A relaxation stops, often at its first step in the second functional, once it is predicted to gain under 4 meV more in the first or 8 meV in the second, and that gain is counted. One that runs out of steps may have up to 50 meV left. The size correction (after Kumagai and Oba) uses a static permittivity of 5 to 46 by axis. Of three sites it is on the one that is lowest at a charge of +1, by 0.03 and 0.08 eV in PBEsol. Its other charges were started only there, and on another site its levels may differ.", "Aligned by the mean electrostatic potential, HSE06's valence-band top lies 0.24 eV below r²SCAN+rVV10's, and its conduction-band bottom 0.18 eV above r²SCAN+rVV10's, whose gap is 0.92 eV with the supercell's settings. Unless it is said below, a deep level stays put while those edges move, so its depth changes by that edge's shift.", "The level (+1/0) is shallow: no deeper state of its electron was found by a search that began in PBEsol, and a hydrogen-like model with a calculated band mass of 0.51 free-electron masses binds it by roughly 0.014 eV.", "At a charge of +1, it has 3 Zr at 2.29 to 2.46 Å, where S had 3 Zr at 2.55 to 2.59 Å, and lies 0.7 Å off the site.", "These energies put the crystal 10 meV per atom above its competing phases of other formulas, which is within the functional's error, so it is taken as level with them, which narrows the chemical potentials' range or fixes them.", "At a charge of −1 the extra electrons spread widely from each of the search's usual starting structures that settled in PBEsol, whose conduction band lies too low. So four distorted starting structures were relaxed again at a k-point where that band lies 0.28 eV higher. None gave a settled structure with those electrons localised in the gap. A DX centre isn't ruled out.", "F₂ is taken as no richer than at 1000 K and 1 bar, and all else is at 0 K. With the Fermi level less than 0.44 eV above the valence-band top its energy is below zero, so it would form until it had pushed the Fermi level back.", "The remaining notes are on the crystal's structure and ground state.", "At its size, the gap in r²SCAN+rVV10 is typically 20 to 40% too narrow, by our tests, and can be under half the real one."], "on_the_method": {"known_error": "Twenty donors' levels were 0.15 eV from measured ones on average, but the seven deeper than 0.1 eV were 0.4 off and the worst 1.4; formation energies were 0.5 eV off for Schottky and Frenkel pairs, nearly all in halides, and a like calculation of neutral oxygen vacancies was 0.8 eV off."}}, "run_times": {"this_property": ["Our DFT code, r²SCAN single point, 2 runs (12 atoms): 14 s (36 k-points) and 24 s (135 k-points) on 4 vCPUs (AMD EPYC).", "Our DFT code, r²SCAN single point with band energies, 2 runs (12 atoms, 80 k-points): 9 s (bands at 69 k-points) and 15 s (bands at 157 k-points) on 16 vCPUs (AMD EPYC).", "Our DFT code, HSE06 single point with band energies (12 atoms, 60 k-points, bands at 4 k-points): 2.8 min on 16 vCPUs (AMD EPYC).", "Our DFT code, r²SCAN single point with band energies (12 atoms, 81 k-points, bands at 4 k-points): 12 s on 4 vCPUs (AMD EPYC).", "Our DFT code, r²SCAN DFPT Γ-point phonons, permittivity and Born charges with their ground state (12 atoms, 80 k-points, 320-point k-mesh for the density and further k-points of its own for the field's response): 2.5 min on 16 vCPUs (AMD EPYC).", "pydefect, finite-size charge corrections, 11 runs: 2 to 3 s each on 4 vCPUs (AMD EPYC), summing to 30 s.", "Its runs, timed or not, include those on the perfect crystal, and any on an element, but not those behind its hull of competing phases."]}}